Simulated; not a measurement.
{"capacitor": "A film of wurtzite Al₀.₆₇Sc₀.₃₃N (0001), 8 cation planes thick, at the polar bulk's lattice, between Ti-ended TiN(111) electrodes, with W in place of the metal of the electrode's first plane at the top face", "model": "It's a periodic stack at 0 K, which starts as one domain with abrupt, coherent interfaces, though the search may move their outermost anions. One slab of the electrode joins the film's top to the next image's bottom, which shorts the capacitor. The cell's area is 27.6 Å², each plane has 3 of the film's cations, and the electrodes are strained onto it. The alloy is one ordered arrangement, with the same composition in every layer, and its rarer cations in zigzag chains of neighbours across the film, so its gap can differ from a random alloy's. Unless a change is named, the film starts stoichiometric, in whole bilayers. Polarisation is counted from the flat, layered form's, so it points to the metal-polar face.", "method": "Plane-wave PAW DFT in VASP 6.6.1 at 520 eV, with 6 irreducible k-points, Gaussian smearing of 0.15 eV and no spin. For each face the learned potential PET-MAD proposed structures, from a basin-hopping search of the registry and the outermost atoms' places, at one orientation of the electrode. Where it found several low ones, they were ranked by three DFT steps each, in a film of 6 cation planes whose middle was held as in the bulk. The whole stack's atoms and its third cell vector were then relaxed in r²SCAN+rVV10, with PET-MAD proposing the steps. Every other method is a single point on that structure. A barrier is the distance from the Fermi level to the film's band edge, extrapolated to its outermost cations along the straight line of the electrostatic potential at its middle's atoms, whose slope is the field. In a polar (001) fluorite that line is fitted with a tail from each face, which falls to 31% a plane, so its field is the one that the middle would have without the faces' distortions. r²SCAN+rVV10's edges are those of a crystal that repeats the film's middle, on a Γ-centred mesh and without spin–orbit coupling. Each other method's edges are those, moved by its difference from r²SCAN+rVV10 in the bulk. r²SCAN+rVV10, PBEsol, LDA and RPBE, whose gaps are too small, are each self-consistent in the whole stack, as is TASK, whose gap is wider. The values with HSE06's edges keep r²SCAN+rVV10's potential and Fermi level in the stack. The polarisation is the Berry phase of the crystal that repeats the middle, and the displacement field adds the electrons' response to the film's field, by PBEsol's optical permittivity. A layer's offset is null where it lacks a fifth or more of the bulk's anions. A contact is a pair within 1.2 times the sum of its covalent radii, and isn't a bond where anions lie between two metals.", "known_errors": "These ideal interfaces miss our marks against measured ones, which are rough, oxidised and full of defects. Our 52 barriers with HSE06's edges are a mean of 0.6 eV (28%) off, counting three that we couldn't calculate as wholly wrong, and their changes between electrodes 0.47 eV (94%), with 71% of signs right. In GaN the Fermi level always came out too near the valence band, by up to 1.2 eV. In our own tests, HSE06 in the whole stack differed from its edges alone by a mean of 0.15 eV, and by up to 0.7 (25%). An electrode twice as thick moved two stacks' barriers by up to 0.07 eV (3%), and Quantum ESPRESSO matched VASP's PBEsol barriers to a mean of 0.01 eV (under 1%). The barriers' changes on switching also miss our mark. Eight are a mean of 0.7 eV (130%) from measured ones, which is worse than guessing no change. SrRuO₃'s screening length on BaTiO₃ is 2.1 and 3.4 times two measured ones. An electrode twice as thick moved two stacks' changes by 0.05 eV (14 and 10%). The four built-in voltages that we checked against measurements were a mean of 1.3 V (about 190%) off, and two had the wrong sign. These energies have no measured values to be checked against. Faces of nearly the same energy can have very different barriers, and the search can miss a lower one. Between HfO₂, Hf₀.₅Zr₀.₅O₂ and ZrO₂ on one electrode, beyond the usual shift between those films, 30% of the barriers differed by over 0.25 eV (14% of their mean), and the worst by 2.5 eV, which can reverse the change on switching. So such a difference may come from the face that was found, and not from the film or electrode.", "numerical_checks": {"polarised_upwards": "The relaxation took 5 DFT points, and left a largest force of 0.028 eV/Å. A single point with spin kept some moments, but changed the energy by under 0.005 eV a cell, which is too little to tell whether the stack is magnetic. A finer k-mesh moves PBEsol's barriers by up to 0.003 eV (0.1% of its gap), and the voltage across the film from 0.668 to 0.667 V (by 0%).", "polarised_downwards": "The relaxation took 6 DFT points, and left a largest force of 0.020 eV/Å. A single point with spin ended with no moment over 0.05 µB. A finer k-mesh moves PBEsol's barriers by up to 0.007 eV (0.3% of its gap), and the voltage across the film from -0.883 to -0.881 V (by 0%)."}, "doubts": ["The electrode is strained by up to 5.6%."], "the_film's_bulk": {"lattice": "stress-free", "atoms_in_its_cell": 12, "that_cell's_r²SCAN+rVV10_edges_A": [5.636, 5.657, 4.96], "angles_deg": [90.0, 90.0, 119.9], "gaps_eV": {"r²SCAN+rVV10": 3.28, "PBEsol": 2.8, "LDA": 2.75, "RPBE": 2.94, "TASK": 3.93, "HSE06": 4.2}, "the_polar_phase's_r²SCAN+rVV10_polarisation_across_the_film_uC_per_cm2": 106.3, "its_PBEsol_optical_permittivity": 5.7}, "the_electrodes": {"crystal": "rock-salt TiN", "face": "Ti-ended TiN(111)", "r²SCAN+rVV10_bulk_a_b_c_A": [4.222, 4.222, 4.222], "principal_strains_to_fit_the_film_percent": [-5.1, -5.6], "atomic_planes": 7, "atoms_in_its_first_plane": {"Ti": 4}}, "on_switching": {"about": "Each polarity has its own lowest interfaces, so these include any change in their bonding or registry, which a real electrode may not follow. The effective screening length is ε₀ times the barrier's change over the displacement field's, and is negative where that bonding outweighs the imperfect screening.", "the_bottom_electrode": {"electron_barrier_with_the_polarisation_pointing_away_less_towards_it_eV": {"r²SCAN+rVV10": -1.03, "PBEsol": -0.91, "LDA": -0.89, "RPBE": -0.95, "TASK": -1.14, "the_methods_agree_in_sign": "yes", "PBEsol_on_a_finer_k-mesh": -0.92}, "r²SCAN+rVV10_effective_screening_length_A": -0.04}, "the_top_electrode": {"electron_barrier_with_the_polarisation_pointing_away_less_towards_it_eV": {"r²SCAN+rVV10": -0.71, "PBEsol": -0.64, "LDA": -0.62, "RPBE": -0.67, "TASK": -0.79, "the_methods_agree_in_sign": "yes", "PBEsol_on_a_finer_k-mesh": -0.63}, "r²SCAN+rVV10_effective_screening_length_A": -0.028}, "built-in_voltage_as_the_top's_electron_barrier_less_the_bottom's_interpolated_to_no_displacement_field_V": {"r²SCAN+rVV10": -0.1, "PBEsol": -0.1, "LDA": -0.1, "RPBE": -0.1, "TASK": -0.07, "the_methods_agree_in_sign": "yes"}, "mean_of_the_two_electron_barriers_upwards_less_downwards_eV": {"r²SCAN+rVV10": -0.16, "PBEsol": -0.14, "LDA": -0.13, "RPBE": -0.14, "TASK": -0.18, "the_methods_agree_in_sign": "yes"}, "energy_polarised_upwards_less_downwards_J_per_m2": {"r²SCAN+rVV10": -1.03, "PBEsol": -0.96, "LDA": -1.01, "RPBE": -0.97, "the_methods_agree_in_sign": "yes", "PBEsol_on_a_finer_k-mesh": -0.97}, "r²SCAN+rVV10_voltage_on_the_top_electrode_that_would_make_both_equally_stable_to_first_order_V": 0.45}, "what_the_change_does": {"about": "These are against the same capacitor with no change. The changed face was searched afresh, so they include any change in its reconstruction or registry, which can outweigh a small change's own effect.", "without_the_change": "It stays polar, with 106% of the bulk's polarisation across its middle.", "polarised_upwards": {"outcome": "It stays polar, with 104% of the bulk's polarisation across its middle.", "shift_of_the_top's_electron_barrier_eV": {"r²SCAN+rVV10": -0.33, "PBEsol": -0.32, "LDA": -0.31, "RPBE": -0.33, "TASK": -0.3, "the_methods_agree_in_sign": "yes"}}, "polarised_downwards": {"outcome": "It stays polar, with 105% of the bulk's polarisation across its middle.", "shift_of_the_top's_electron_barrier_eV": {"r²SCAN+rVV10": 0.0, "PBEsol": -0.02, "LDA": -0.02, "RPBE": -0.02, "TASK": 0.04, "the_methods_agree_in_sign": "too close to tell"}}}, "polarised_upwards": {"outcome": "It stays polar, with 104% of the bulk's polarisation across its middle.", "between_the_outermost_cation_planes_A": 17.44, "barriers_at_the_bottom_and_top_eV": {"HSE06's edges on r²SCAN+rVV10's line-up": {"for_electrons": [1.03, 1.79], "for_holes": [3.24, 2.48]}, "r²SCAN+rVV10": {"for_electrons": [0.69, 1.45], "for_holes": [2.67, 1.91]}, "PBEsol": {"for_electrons": [0.52, 1.18], "for_holes": [2.35, 1.69]}, "LDA": {"for_electrons": [0.49, 1.14], "for_holes": [2.33, 1.68]}, "RPBE": {"for_electrons": [0.59, 1.3], "for_holes": [2.42, 1.72]}, "TASK": {"for_electrons": [0.94, 1.82], "for_holes": [3.06, 2.18]}, "PBEsol_on_a_finer_k-mesh": {"for_electrons": [0.51, 1.18], "for_holes": [2.36, 1.69]}}, "upward_field_in_the_film_MV_per_cm": {"r²SCAN+rVV10": 4.4, "PBEsol": 3.8, "LDA": 3.7, "RPBE": 4.0, "TASK": 5.1}, "r²SCAN+rVV10_in_the_middle": {"upward_polarisation_of_its_structure_at_no_field_uC_per_cm2": 110.7, "upward_displacement_field_uC_per_cm2": 112.9, "strain_across_the_film_percent": 0.6}, "r²SCAN+rVV10_cation_planes_from_the_bottom": {"height_A": [0.0, 2.46, 4.95, 7.45, 9.94, 12.43, 14.92, 17.44], "cations'_offset_above_their_layer's_anions_A": [0.63, 0.52, 0.52, 0.53, 0.53, 0.53, 0.52, 0.57], "that_offset_in_the_bulk_A": [0.5, 0.5, 0.5, 0.5, 0.5, 0.5, 0.5, 0.5], "states_at_the_Fermi_level_per_eV_and_cation": [0.092, 0.01, 0.0014, 0.00018, 0.00026, 0.0011, 0.0097, 0.057], "cations'_mean_Bader_charge_e": [2.14, 2.23, 2.23, 2.23, 2.23, 2.23, 2.22, 2.08]}, "r²SCAN+rVV10_interfaces": {"bottom": {"outermost_cations_to_the_electrode's_first_plane_A": 2.45, "that_plane's_buckling_A": 0.07, "outermost_non-metals'_heights_beyond_those_cations_A": {"N": [0.19, 0.83, 0.87]}, "contacts_from_the_film_to_the_electrode": [{"pair": "N–Ti", "per_nm2": 25.3, "shortest_and_mean_A": [2.23, 2.29]}, {"pair": "Al–Ti", "per_nm2": 14.5, "shortest_and_mean_A": [2.61, 2.86]}, {"pair": "Sc–Ti", "per_nm2": 14.5, "shortest_and_mean_A": [2.69, 3.18]}], "Bader_charge_of_the_electrode's_nearer_half_e_per_nm2": 5.89, "outermost_non-metals'_mean_Bader_charges_e": {"N": -2.18}, "search": "Of 192 structures relaxed on PET-MAD, no other was distinct and low enough to try in DFT."}, "top": {"outermost_cations_to_the_electrode's_first_plane_A": 2.61, "that_plane's_buckling_A": 0.17, "outermost_non-metals'_heights_beyond_those_cations_A": {"N": [-0.6, -0.59, -0.51]}, "contacts_from_the_film_to_the_electrode": [{"pair": "Sc–W", "per_nm2": 25.3, "shortest_and_mean_A": [2.76, 3.69]}, {"pair": "Al–W", "per_nm2": 21.7, "shortest_and_mean_A": [2.98, 3.03]}], "Bader_charge_of_the_electrode's_nearer_half_e_per_nm2": -3.78, "outermost_non-metals'_mean_Bader_charges_e": {"N": -2.21}, "search": "PET-MAD relaxed 192 structures, and DFT tried 4. In J/m² over the chosen one they had 0.00, 0.65, 0.09, 0.83 in r²SCAN+rVV10, roughly, and 0.00, 0.01, 0.15, 0.17 on PET-MAD."}}, "r²SCAN+rVV10_structure": {"formula": "N36Sc8Al16W4Ti12", "cell_A": [[5.636, 0.0, 0.0], [-2.818, 4.905, 0.0], [0.233, -1.618, 30.253]], "atoms_x_y_z_A": "Ti 0.32 0.81 -4.93; Ti 1.72 3.26 -4.93; Ti -1.09 3.27 -4.93; Ti 3.13 0.80 -4.93; N 4.53 1.63 -3.70; N 3.13 4.11 -3.68; N 0.31 4.07 -3.67; N 1.74 1.62 -3.65; Ti 4.52 0.00 -2.47; Ti 0.30 2.42 -2.47; Ti 3.15 2.51 -2.46; Ti -1.08 4.89 -2.41; N 1.70 3.11 -0.87; N 4.53 1.77 -0.83; N -0.87 4.90 -0.19; Al -0.05 3.23 -0.01; Al 2.78 1.65 -0.01; Sc 2.71 4.90 0.02; N 2.94 1.84 1.83; N 0.13 3.07 1.84; N 5.48 0.00 2.17; Sc 1.97 0.00 2.33; Al -0.95 1.70 2.53; Al 1.87 3.21 2.53; N -1.03 1.81 4.38; N 1.79 3.11 4.39; N 2.05 0.00 4.50; Sc 5.59 0.00 4.85; Al 0.01 3.24 5.00; Al 2.83 1.67 5.00; N 0.08 3.14 6.87; N 2.90 1.78 6.87; N 5.49 0.00 7.01; Sc 1.93 0.00 7.41; Al 1.87 3.24 7.46; Al -0.95 1.68 7.47; N 4.61 1.78 9.34; N 1.79 3.13 9.34; N 2.01 0.00 9.54; Sc 5.56 0.00 9.91; Al 0.01 3.22 9.96; Al 2.83 1.69 9.96; N 0.09 3.12 11.83; N 2.91 1.78 11.83; N 2.67 4.90 12.05; Sc -0.87 4.90 12.38; Al -0.96 1.69 12.46; Al 1.86 3.21 12.46; N 4.60 1.79 14.33; N 1.78 3.11 14.33; N -0.79 4.90 14.53; Sc 2.74 4.90 14.83; Al 0.01 3.22 14.96; Al 2.83 1.68 14.96; N 2.90 1.80 16.84; N 0.08 3.10 16.85; N 5.42 0.00 16.93; Sc -0.93 4.90 17.41; Al 4.67 1.66 17.45; Al 1.86 3.25 17.47; W 1.99 4.90 20.00; W 3.33 2.45 20.02; W 0.54 2.50 20.03; W 1.96 0.01 20.17; N -0.87 1.63 21.40; N 0.59 4.09 21.43; N -2.30 4.07 21.43; N 1.94 1.67 21.44; Ti 0.54 2.46 22.80; Ti 4.77 0.02 22.80; Ti 3.37 2.46 22.80; Ti 1.96 0.01 22.81; N -0.86 3.28 24.06; N 1.96 3.27 24.06; N 0.55 0.83 24.07; N 3.36 0.83 24.07"}}, "polarised_downwards": {"outcome": "It stays polar, with 105% of the bulk's polarisation across its middle.", "between_the_outermost_cation_planes_A": 17.45, "barriers_at_the_bottom_and_top_eV": {"HSE06's edges on r²SCAN+rVV10's line-up": {"for_electrons": [2.06, 1.08], "for_holes": [2.25, 3.23]}, "r²SCAN+rVV10": {"for_electrons": [1.72, 0.74], "for_holes": [1.67, 2.65]}, "PBEsol": {"for_electrons": [1.43, 0.55], "for_holes": [1.47, 2.36]}, "LDA": {"for_electrons": [1.38, 0.52], "for_holes": [1.48, 2.33]}, "RPBE": {"for_electrons": [1.55, 0.62], "for_holes": [1.5, 2.42]}, "TASK": {"for_electrons": [2.07, 1.03], "for_holes": [1.96, 3.0]}, "PBEsol_on_a_finer_k-mesh": {"for_electrons": [1.43, 0.55], "for_holes": [1.47, 2.35]}}, "upward_field_in_the_film_MV_per_cm": {"r²SCAN+rVV10": -5.6, "PBEsol": -5.1, "LDA": -4.9, "RPBE": -5.3, "TASK": -6.0}, "r²SCAN+rVV10_in_the_middle": {"upward_polarisation_of_its_structure_at_no_field_uC_per_cm2": -112.1, "upward_displacement_field_uC_per_cm2": -114.9, "strain_across_the_film_percent": 0.8}, "r²SCAN+rVV10_cation_planes_from_the_bottom": {"height_A": [0.0, 2.51, 5.0, 7.49, 9.99, 12.5, 14.98, 17.45], "cations'_offset_above_their_layer's_anions_A": [-0.56, -0.53, -0.54, -0.54, -0.54, -0.53, -0.52, -0.59], "that_offset_in_the_bulk_A": [-0.5, -0.5, -0.5, -0.5, -0.5, -0.5, -0.5, -0.5], "states_at_the_Fermi_level_per_eV_and_cation": [0.04, 0.009, 0.0011, 0.00026, 9.5e-05, 0.00059, 0.0054, 0.043], "cations'_mean_Bader_charge_e": [1.71, 2.22, 2.23, 2.23, 2.23, 2.23, 2.23, 2.17]}, "r²SCAN+rVV10_interfaces": {"bottom": {"outermost_cations_to_the_electrode's_first_plane_A": 2.58, "that_plane's_buckling_A": 0.27, "outermost_non-metals'_heights_beyond_those_cations_A": {"N": [-0.59, -0.58, -0.5]}, "contacts_from_the_film_to_the_electrode": [{"pair": "Sc–Ti", "per_nm2": 25.3, "shortest_and_mean_A": [2.79, 3.66]}, {"pair": "Al–Ti", "per_nm2": 21.7, "shortest_and_mean_A": [2.96, 2.99]}], "Bader_charge_of_the_electrode's_nearer_half_e_per_nm2": 0.31, "outermost_non-metals'_mean_Bader_charges_e": {"N": -2.23}, "search": "PET-MAD relaxed 192 structures, and DFT tried 4. In J/m² over the chosen one they had 0.00, 0.58, 0.59, 0.72 in r²SCAN+rVV10, roughly, and 0.00, 0.15, 0.19, 0.21 on PET-MAD."}, "top": {"outermost_cations_to_the_electrode's_first_plane_A": 2.47, "that_plane's_buckling_A": 0.09, "outermost_non-metals'_heights_beyond_those_cations_A": {"N": [0.13, 0.75, 0.88]}, "contacts_from_the_film_to_the_electrode": [{"pair": "N–W", "per_nm2": 25.3, "shortest_and_mean_A": [2.26, 2.33]}, {"pair": "Al–W", "per_nm2": 14.5, "shortest_and_mean_A": [2.64, 2.85]}, {"pair": "Sc–W", "per_nm2": 14.5, "shortest_and_mean_A": [2.72, 3.2]}], "Bader_charge_of_the_electrode's_nearer_half_e_per_nm2": 3.65, "outermost_non-metals'_mean_Bader_charges_e": {"N": -2.0}, "search": "PET-MAD relaxed 192 structures, and DFT tried 2. In J/m² over the chosen one they had 0.00, 0.28 in r²SCAN+rVV10, roughly, and 0.00, 0.28 on PET-MAD."}}, "r²SCAN+rVV10_structure": {"formula": "N36Sc8Al16Ti12W4", "cell_A": [[5.636, 0.0, 0.0], [-2.818, 4.905, 0.0], [1.591, 0.856, 30.291]], "atoms_x_y_z_A": "N 2.31 2.46 -6.33; N 0.90 0.00 -6.33; N -0.51 2.45 -6.33; N 3.72 0.00 -6.32; Ti 0.90 3.27 -5.08; Ti 2.30 0.83 -5.07; Ti 5.14 0.83 -5.07; Ti 3.72 3.28 -5.04; N -0.54 4.09 -3.81; N 3.72 1.66 -3.81; N 2.32 4.08 -3.81; N 0.90 1.64 -3.80; Ti 3.71 0.00 -2.75; Ti -0.48 2.48 -2.55; Ti 2.30 2.43 -2.53; Ti 0.85 0.02 -2.48; Al -1.87 3.27 -0.02; Al 0.95 1.67 -0.02; Sc 3.73 0.01 0.03; N 0.20 0.01 0.50; N 2.73 1.82 0.58; N -0.09 3.11 0.59; Al 2.80 1.70 2.47; Al -0.02 3.23 2.47; Sc 0.07 0.02 2.60; N 3.59 0.02 2.90; N -1.79 3.12 3.11; N 1.03 1.81 3.11; Al 0.95 1.71 4.97; Al 3.77 3.23 4.98; Sc 3.67 0.02 5.04; N 0.13 0.02 5.39; N 2.72 1.80 5.61; N -0.10 3.14 5.61; Al 2.80 1.70 7.48; Al -0.02 3.24 7.48; Sc 0.06 0.02 7.53; N 3.61 0.02 7.90; N -1.80 3.15 8.10; N 1.02 1.79 8.10; Al 3.76 3.25 9.97; Al 0.94 1.69 9.98; Sc 3.70 0.01 10.03; N 0.14 0.01 10.44; N 2.73 1.79 10.58; N -0.09 3.15 10.58; Al 2.80 1.68 12.45; Al -0.02 3.25 12.45; Sc 0.04 0.01 12.59; N 3.58 0.01 12.95; N 1.02 1.82 13.06; N 3.84 3.11 13.07; Al 0.94 1.71 14.91; Al 3.76 3.22 14.92; Sc 3.66 0.01 15.11; N 0.15 0.01 15.27; N 2.67 1.86 15.62; N -0.13 3.07 15.63; Sc 0.10 0.03 17.42; Al 2.89 1.68 17.46; Al 0.05 3.29 17.47; N 3.69 0.02 17.58; N -1.73 3.20 18.20; N 1.12 1.75 18.33; W 3.87 0.03 19.86; W 2.52 2.54 19.93; W -0.33 2.44 19.94; W 1.09 0.05 19.95; N 3.88 1.66 21.29; N -0.31 4.11 21.30; N 2.48 4.15 21.30; N 1.09 1.68 21.32; Ti 1.08 0.05 22.70; Ti 2.49 2.49 22.70; Ti -0.31 2.49 22.70; Ti 3.90 0.04 22.70"}}, "notes_on_the_results": {"doubts": ["With the film polarised upwards, the top electrode's plane 1, counted from the film, slid over the next by 1.6 Å, out of its crystal's stacking.", "With the film polarised downwards, the top electrode's plane 1, counted from the film, slid over the next by 1.6 Å, out of its crystal's stacking."]}, "run_times": ["r²SCAN+rVV10 relaxation of the film's bulk crystal in VASP (12 atoms): 1,844 s on 32 vCPUs (AMD EPYC).", "r²SCAN+rVV10, PBEsol, LDA, RPBE, TASK band edges of the film's bulk crystal in VASP (12 atoms): 82 s on 32 vCPUs (Intel Xeon).", "HSE06 band edges of the film's bulk crystal in VASP (12 atoms): 927 s on 32 vCPUs (AMD EPYC).", "r²SCAN+rVV10 Berry phases and PBEsol optical permittivity of the film's bulk crystal in VASP (12 atoms): 672 s on 32 vCPUs (AMD EPYC).", "r²SCAN+rVV10 relaxation of an electrode's bulk crystal in VASP (8 atoms): 752 s on 16 vCPUs (AMD EPYC).", "search for an interface's structure with the learned potential PET-MAD, 4 runs (52 atoms): 140 to 248 s each on 32 vCPUs (AMD EPYC, Intel Xeon).", "first relaxation of a capacitor with the learned potential PET-MAD, 13 runs (64 to 76 atoms): 11 to 17 s each on 8 vCPUs (AMD EPYC, Intel Xeon).", "r²SCAN+rVV10 relaxation of a capacitor in VASP, with steps from PET-MAD, 13 runs (64 to 76 atoms): 833 to 1,923 s each on 32 vCPUs (AMD EPYC, Intel Xeon).", "r²SCAN+rVV10 single point of a capacitor in VASP, with Bader charges by critic2, 3 runs (76 atoms): 509 to 663 s each on 32 vCPUs (AMD EPYC, Intel Xeon).", "PBEsol, LDA, RPBE single points of a capacitor in VASP, 3 runs (76 atoms): 489 to 849 s each on 32 vCPUs (AMD EPYC).", "PBEsol single point of a capacitor in VASP, 3 runs (76 atoms): 351 to 554 s each on 32 vCPUs (AMD EPYC).", "r²SCAN+rVV10 single point of a capacitor with spin in VASP, 3 runs (76 atoms): 1,182 to 1,386 s each on 32 vCPUs (AMD EPYC).", "TASK single point of a capacitor in VASP, 3 runs (76 atoms): 404 to 473 s each on 32 vCPUs (AMD EPYC, Intel Xeon).", "r²SCAN+rVV10 band edges and Berry phase of a crystal that repeats the film's middle in VASP, 3 runs (12 atoms): 76 to 114 s each on 32 vCPUs (AMD EPYC, Intel Xeon)."]}